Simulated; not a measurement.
{"material": "amorphous Nb₆₄Ti₃₆ oxide", "family": "optical oxide films and glasses", "design": {"base": "Ti", "second": "Nb", "second_percent": 64, "third": null, "third_percent": 0, "fourth": null, "fourth_percent": 0}, "nominal_atomic_percent": {"Nb": 19.28, "O": 69.88, "Ti": 10.84}, "method": "One cell of this glass, which learned potentials quenched from the melt and DFT then relaxed. One cell's values scatter about the glass's. Springs kept the hot anions from pairing. So fast a quench leaves more disorder than a real glass has, and the composition may really crystallise or unmix. VASP then calculated the cells in r²SCAN+rVV10 at one k-point, without spin. A cell counts as relaxed if no force is over 0.15 eV/Å. A learned potential proposes how the ions follow a strain or a field, and directions in which it slides are pinned. That can leave one cell's modulus a fifth too high. The moduli are Voigt's averages, an upper bound. Neighbours are counted within 1.32 times the cation's usual distance to its three nearest anions, and their means are over the cations. The mean bond length averages each kind of bond's median. The formation energy is from the elements' crystals and molecules, whose runs had their own cutoff and k-meshes, with no correction. The electrons' responses are plain r²SCAN's. The spectrum is of independent electrons on a finer mesh, with the empty bands raised by HSE06's shift. Tauc's line is fitted where α is 30,000 to 200,000 per cm, and no gap is given where it ends well below the cells' lowest transitions. The index is at 633 nm, from ε∞ in a finite field, with that spectrum's dispersion.", "check_against_measurements": {"summary": "Against measurements on dense films and bulk glasses of oxides and oxynitrides, this method's mean error, and its root-mean-square error in a change, were: density 1% low and 5% (45 cases); Young's modulus 18% low and 21% (29 cases); index 1% high and 3% (34 cases); dielectric constant κ 3% low and 37% (76 cases); Tauc gap 13% low and 23% (31 cases, and 1 with no value). Over amorphous materials of all sorts, they were 1% high and 2% for 50 bond lengths, and 1% high and 13% for 53 coordination numbers. No formation energy or thermal conductivity was compared.", "properties": {"density": {"bar": "met", "least_change_taken_as_resolved": "12%"}, "Young's modulus": {"bar": "missed, with an error in a change of 21% (23% among films), against a bar of 11% and 64% for predicting no change", "least_change_taken_as_resolved": "26%"}, "refractive index": {"bar": "missed, with an error in a change of 4.1% among films, against a bar of 3.5% and 19% for predicting no change", "least_change_taken_as_resolved": "7%"}, "dielectric constant κ": {"bar": "missed, with an error in a change of 37% (45% among films), against a bar of 15% and 90% for predicting no change", "least_change_taken_as_resolved": "57%"}, "Tauc gap": {"bar": "missed, with an error in a change of 23%, against a bar of 9% and 39% for predicting no change", "least_change_taken_as_resolved": "26%"}, "mean bond length": {"bar": "missed, with an error in a change of 2.7% among films, against a bar of 2% and 22% for predicting no change", "least_change_taken_as_resolved": "4%"}, "mean coordination number": {"bar": "missed, with an error in a change of 13% (15% among films), against a bar of 10% and 69% for predicting no change", "least_change_taken_as_resolved": "17%"}}}, "atoms_in_the_cell": {"Nb": 20, "O": 72, "Ti": 11}, "density_g_per_cm3": 4.23, "youngs_modulus_gpa": 90.424, "mean_coordination": 5.645, "mean_bond_length_angstrom": 1.947, "formation_energy_ev_per_atom": -2.989, "bulk_modulus_gpa": 69.25, "shear_modulus_gpa": 35.257, "failures": [], "structure_from_the_learned_potential": {"cubic_cell_side_angstrom": 11.162, "positions_angstrom": {"Nb": [[9.517, 0.961, 0.444], [5.828, 10.493, 9.575], [2.206, 7.909, 5.216], [8.551, 9.158, 0.964], [2.741, 6.96, 2.125], [5.393, 8.531, 0.955], [8.501, 0.002, 5.531], [3.93, 3.553, 2.52], [10.268, 6.543, 0.76], [7.606, 5.918, 10.384], [8.573, 5.164, 5.111], [6.635, 6.053, 2.309], [5.616, 1.173, 4.688], [8.963, 10.893, 8.684], [0.544, 3.102, 1.346], [1.213, 0.917, 8.437], [3.212, 10.673, 2.991], [3.126, 1.343, 11.012], [10.048, 8.429, 5.869], [2.319, 3.97, 9.069]], "O": [[4.968, 10.093, 7.918], [2.975, 4.065, 7.229], [8.426, 2.082, 1.522], [2.58, 0.286, 1.463], [2.037, 2.913, 2.458], [4.767, 9.88, 2.064], [4.256, 0.014, 10.583], [8.86, 3.475, 8.423], [9.109, 9.603, 4.602], [4.646, 6.932, 8.211], [4.279, 10.714, 4.875], [6.543, 10.856, 5.794], [10.865, 11.06, 8.262], [7.341, 6.253, 3.991], [6.734, 9.888, 0.166], [0.111, 7.294, 10.502], [0.593, 2.747, 8.597], [8.608, 1.301, 9.83], [1.184, 4.218, 4.946], [3.098, 2.18, 9.144], [8.391, 0.929, 7.275], [1.918, 0.241, 4.162], [10.285, 2.827, 10.879], [8.986, 10.778, 1.815], [2.39, 11.027, 7.34], [6.292, 8.063, 6.249], [3.245, 5.362, 9.847], [2.791, 6.422, 4.134], [0.007, 1.204, 1.276], [1.476, 0.481, 10.19], [7.45, 0.948, 3.947], [7.491, 9.779, 8.87], [8.67, 7.619, 10.827], [10.582, 7.77, 7.624], [4.507, 1.452, 3.205], [8.295, 5.742, 1.37], [7.108, 4.007, 10.361], [0.675, 5.145, 8.865], [10.631, 2.861, 3.243], [2.204, 7.884, 8.935], [4.171, 2.544, 0.834], [10.958, 4.836, 1.374], [4.147, 1.763, 6.094], [7.524, 5.305, 6.522], [4.907, 5.353, 6.139], [4.989, 7.166, 2.438], [7.15, 8.23, 1.925], [7.134, 6.423, 8.713], [5.915, 3.408, 7.976], [1.789, 6.547, 6.413], [9.564, 5.36, 10.28], [6.103, 6.557, 0.22], [3.162, 5.144, 1.824], [0.587, 8.942, 5.331], [9.708, 6.747, 5.138], [9.09, 9.779, 6.94], [3.741, 3.865, 4.416], [6.188, 2.828, 5.318], [2.602, 8.817, 3.268], [8.145, 3.777, 3.789], [1.141, 1.795, 6.194], [9.842, 8.059, 1.848], [6.229, 1.112, 9.332], [1.746, 3.242, 11.01], [4.97, 8.657, 10.162], [3.435, 7.727, 0.538], [3.605, 8.606, 6.063], [5.681, 4.422, 2.37], [9.502, 10.319, 10.603], [9.914, 3.924, 5.788], [0.995, 6.961, 1.758], [9.732, 1.291, 4.898]], "Ti": [[5.237, 9.536, 6.27], [8.795, 2.228, 3.293], [2.606, 0.764, 5.793], [4.941, 3.534, 6.515], [11.126, 2.828, 5.061], [2.635, 4.98, 5.502], [10.285, 3.849, 9.383], [0.607, 7.04, 8.794], [6.024, 6.493, 7.128], [3.71, 7.26, 9.679], [7.264, 2.758, 9.098]]}}, "structure_relaxed_by_dft": {"cubic_cell_side_angstrom": 11.156, "positions_angstrom": {"Nb": [[9.545, 0.964, 0.43], [5.821, 10.483, 9.553], [2.197, 7.905, 5.227], [8.538, 9.148, 0.953], [2.754, 6.953, 2.137], [5.392, 8.518, 0.943], [8.497, 0.005, 5.54], [3.946, 3.537, 2.538], [10.273, 6.547, 0.744], [7.597, 5.914, 10.364], [8.54, 5.12, 5.124], [6.635, 6.051, 2.307], [5.627, 1.18, 4.669], [8.968, 10.885, 8.685], [0.541, 3.115, 1.373], [1.24, 0.93, 8.453], [3.2, 10.644, 3.0], [3.116, 1.356, 11.023], [10.011, 8.406, 5.864], [2.286, 3.977, 9.095]], "O": [[4.974, 10.122, 7.886], [2.962, 4.04, 7.246], [8.437, 2.077, 1.501], [2.582, 0.279, 1.477], [2.053, 2.903, 2.447], [4.743, 9.861, 2.042], [4.28, 0.055, 10.578], [8.859, 3.474, 8.399], [9.058, 9.563, 4.608], [4.632, 6.959, 8.202], [4.311, 10.701, 4.828], [6.542, 10.86, 5.773], [10.864, 11.087, 8.268], [7.335, 6.228, 3.994], [6.737, 9.875, 0.168], [0.117, 7.279, 10.469], [0.585, 2.758, 8.586], [8.643, 1.318, 9.819], [1.182, 4.206, 4.973], [3.072, 2.159, 9.137], [8.374, 0.937, 7.263], [1.919, 0.209, 4.192], [10.312, 2.829, 10.886], [8.982, 10.771, 1.8], [2.396, 11.008, 7.347], [6.294, 8.053, 6.239], [3.196, 5.416, 9.827], [2.765, 6.406, 4.155], [0.021, 1.213, 1.308], [1.454, 0.487, 10.218], [7.458, 0.972, 3.943], [7.491, 9.765, 8.867], [8.669, 7.634, 10.803], [10.579, 7.764, 7.625], [4.502, 1.464, 3.197], [8.282, 5.744, 1.348], [7.09, 4.008, 10.342], [0.656, 5.145, 8.832], [10.654, 2.873, 3.253], [2.195, 7.965, 8.906], [4.181, 2.547, 0.837], [10.922, 4.839, 1.394], [4.193, 1.73, 6.109], [7.458, 5.245, 6.512], [4.843, 5.356, 6.138], [4.977, 7.147, 2.441], [7.138, 8.201, 1.921], [7.126, 6.421, 8.689], [5.913, 3.411, 7.958], [1.804, 6.541, 6.45], [9.554, 5.358, 10.274], [6.09, 6.56, 0.199], [3.17, 5.141, 1.855], [0.561, 8.902, 5.311], [9.679, 6.702, 5.179], [9.123, 9.796, 6.944], [3.732, 3.841, 4.432], [6.183, 2.859, 5.273], [2.602, 8.784, 3.289], [8.152, 3.761, 3.761], [1.175, 1.798, 6.221], [9.834, 8.046, 1.851], [6.263, 1.108, 9.315], [1.761, 3.271, 11.001], [4.958, 8.685, 10.142], [3.448, 7.709, 0.524], [3.577, 8.65, 6.076], [5.68, 4.409, 2.373], [9.513, 10.322, 10.592], [9.889, 3.891, 5.809], [1.011, 6.95, 1.724], [9.75, 1.267, 4.888]], "Ti": [[5.237, 9.526, 6.245], [8.814, 2.215, 3.272], [2.621, 0.757, 5.811], [4.939, 3.525, 6.49], [11.132, 2.827, 5.078], [2.639, 4.978, 5.55], [10.271, 3.85, 9.374], [0.633, 7.044, 8.757], [5.995, 6.485, 7.125], [3.673, 7.3, 9.666], [7.257, 2.757, 9.076]]}}, "run_times": ["melt and quench on the learned potential PET-MAD-S 1.6 (with VASP's single points, to correct its pressure), 5 runs (96 to 103 atoms): 5,412 to 9,290 s each on 4 vCPUs (AMD EPYC, Intel Xeon).", "r²SCAN+rVV10 relaxation in VASP, 6 runs (96 to 103 atoms): 617 to 2,819 s each on 16 vCPUs (AMD EPYC, Intel Xeon).", "r²SCAN response to a field in VASP, 4 runs (96 to 103 atoms): 2,009 to 3,780 s each on 16 vCPUs (AMD EPYC, Intel Xeon).", "r²SCAN response to a field in VASP (again, by damped steps, as the Born charges had missed their sum rule), 3 runs (103 atoms): 5,253 to 7,002 s each on 16 vCPUs (AMD EPYC).", "r²SCAN+rVV10 force constants in VASP, 4 runs (96 to 103 atoms): 694 to 1,014 s each on 16 vCPUs (AMD EPYC, Intel Xeon).", "r²SCAN+rVV10 elastic constants in VASP, 6 runs (96 to 103 atoms): 1,291 to 3,212 s each on 16 vCPUs (AMD EPYC, Intel Xeon).", "HSE06 levels in VASP, 4 runs (96 to 103 atoms): 288 to 528 s each on 16 vCPUs (AMD EPYC, Intel Xeon).", "r²SCAN optical spectrum in VASP, 4 runs (96 to 103 atoms): 899 to 1,816 s each on 16 vCPUs (AMD EPYC, Intel Xeon).", "melt and quench on the learned potential PET-MAD-S 1.6 (103 atoms): 5,103 s on 4 vCPUs (Intel Xeon)."]}